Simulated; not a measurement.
{"series": "Capture at the (0/-1) level of interstitial F, in several hosts", "what_changes": "the host", "about": "These values are gathered from the members' own records, and the series may have further members that aren't given here. A pair of members is compared in the methods that have both. The methods disagree on it if two put it in opposite orders, each by more than any stated margin, and it's otherwise too close to tell if one is within that margin. Signs are counted likewise. A percentage is null where the mean size is within the margin. Agreement between methods doesn't show that they're right.", "quantities": [{"quantity": "the level above the valence band, in eV", "methods_and_checks": ["DFT, in supercells of 120 to 224 sites, with the screened hybrid HSE06, r²SCAN with 1/ε∞ of exact exchange (DD-r²SCAN), the middle-range hybrid HISS and plain r²SCAN. Each has its own band edges and its own curves, along the line between the two charges' minima. A small v is a vacancy. HSE06's levels passed their lab check, missing 55 measured ones, mostly in Si, Ge and GaN, by 0.13 eV on average (10% of the gap), while HISS's and r²SCAN's failed it. HSE06's differences within a host missed by 0.14 eV, nearly their own mean size, its only three in oxides were about 0.4 eV too shallow, and no gate oxide or silicon nitride was checked."], "members": [{"member": "F_i in bixbyite In₂O₃", "note": "Its own record has further notes.", "HSE06": 0.99, "DD-r²SCAN": 1.55, "HISS": 1.53, "r²SCAN": 0.3}, {"member": "F_i in crystalline InGaZnO₄, with Ga and Zn ordered in rows", "note": "Its own record has further notes.", "HSE06": 0.93, "DD-r²SCAN": 1.55, "HISS": 1.43}, {"member": "F_i in wurtzite GaN", "note": "0 is never the stable charge.", "HSE06": 0.68, "DD-r²SCAN": 0.96}, {"member": "F_i in α-quartz SiO₂", "note": "Its own record has further notes.", "HSE06": 2.06, "DD-r²SCAN": 3.9, "HISS": 2.72, "r²SCAN": 1.3}, {"member": "F_i in fluorite CaF₂", "HSE06": 1.98, "DD-r²SCAN": 4.15, "HISS": 2.56, "r²SCAN": 1.02}]}, {"quantity": "the mean of the two charges' relaxation energies, in eV", "methods_and_checks": ["DFT, in supercells of 120 to 224 sites, with the screened hybrid HSE06, r²SCAN with 1/ε∞ of exact exchange (DD-r²SCAN), the middle-range hybrid HISS and plain r²SCAN. Each has its own band edges and its own curves, along the line between the two charges' minima. A small v is a vacancy. These missed their lab check: 20 in HSE06, mostly in GaN, were too large by 0.17 eV on average (53% of their mean), as an offset and not a factor, though changes within a host were good to 28%."], "members": [{"member": "F_i in bixbyite In₂O₃", "note": "Its own record has further notes. HSE06's, DD-r²SCAN's, HISS's and r²SCAN's rest on an extended curve.", "DD-r²SCAN": 1.55, "HISS": 1.67}, {"member": "F_i in crystalline InGaZnO₄, with Ga and Zn ordered in rows", "note": "Its own record has further notes. r²SCAN's rests on an extended curve.", "HSE06": 1.41, "HISS": 1.77}, {"member": "F_i in wurtzite GaN", "note": "0 is never the stable charge. HSE06's, DD-r²SCAN's, HISS's and r²SCAN's rest on an extended curve.", "HSE06": 1.67, "DD-r²SCAN": 1.72, "HISS": 1.84}, {"member": "F_i in α-quartz SiO₂", "note": "Its own record has further notes. r²SCAN's rests on an extended curve.", "DD-r²SCAN": 2.31, "HISS": 2.17, "r²SCAN": 1.21}, {"member": "F_i in fluorite CaF₂", "note": "HSE06's and r²SCAN's rest on an extended curve.", "HSE06": 2.4, "DD-r²SCAN": 2.43, "HISS": 2.53, "r²SCAN": 1.97}]}, {"quantity": "the classical barrier to capturing an electron, in eV, where the level is in the gap and the curves give one under 2.5", "methods_and_checks": ["DFT, in supercells of 120 to 224 sites, with the screened hybrid HSE06, r²SCAN with 1/ε∞ of exact exchange (DD-r²SCAN), the middle-range hybrid HISS and plain r²SCAN. Each has its own band edges and its own curves, along the line between the two charges' minima. A small v is a vacancy. These missed their lab check: half of 16 in HSE06 were 0.12 to 2.3 eV where the measured activation energy is under 0.09, so a high one doesn't show that the real capture is slow."], "members": [{"member": "F_i in bixbyite In₂O₃", "note": "Its own record has further notes.", "HSE06": 0.0, "DD-r²SCAN": 0.01, "HISS": 0.01, "r²SCAN": 0.0}, {"member": "F_i in crystalline InGaZnO₄, with Ga and Zn ordered in rows", "note": "Its own record has further notes.", "HSE06": 0.01, "DD-r²SCAN": 0.04, "HISS": 0.04, "r²SCAN": 0.0}, {"member": "F_i in wurtzite GaN", "note": "0 is never the stable charge.", "r²SCAN": 0.04}, {"member": "F_i in α-quartz SiO₂", "note": "Its own record has further notes. HSE06's is over 2.5."}, {"member": "F_i in fluorite CaF₂"}]}, {"quantity": "the classical barrier to capturing a hole, in eV, where the level is in the gap and the curves give one under 2.5", "methods_and_checks": ["DFT, in supercells of 120 to 224 sites, with the screened hybrid HSE06, r²SCAN with 1/ε∞ of exact exchange (DD-r²SCAN), the middle-range hybrid HISS and plain r²SCAN. Each has its own band edges and its own curves, along the line between the two charges' minima. A small v is a vacancy. These missed their lab check: half of 16 in HSE06 were 0.12 to 2.3 eV where the measured activation energy is under 0.09, so a high one doesn't show that the real capture is slow."], "members": [{"member": "F_i in bixbyite In₂O₃", "note": "Its own record has further notes. HSE06's, DD-r²SCAN's, HISS's and r²SCAN's rest on an extended curve.", "HSE06": 0.02, "DD-r²SCAN": 0.02, "HISS": 0.0}, {"member": "F_i in crystalline InGaZnO₄, with Ga and Zn ordered in rows", "note": "Its own record has further notes. HSE06's and DD-r²SCAN's rest on an extended curve.", "HSE06": 0.04, "DD-r²SCAN": 0.0, "HISS": 0.0}, {"member": "F_i in wurtzite GaN", "note": "0 is never the stable charge. HSE06's, DD-r²SCAN's, HISS's and r²SCAN's rest on an extended curve.", "DD-r²SCAN": 0.08, "HISS": 0.07}, {"member": "F_i in α-quartz SiO₂", "note": "Its own record has further notes. DD-r²SCAN's and r²SCAN's rest on an extended curve.", "r²SCAN": 0.06}, {"member": "F_i in fluorite CaF₂", "note": "HSE06's, DD-r²SCAN's, HISS's and r²SCAN's rest on an extended curve.", "HSE06": 0.0, "HISS": 0.01, "r²SCAN": 0.06}]}]}